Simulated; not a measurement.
{"formula": "Fe5Ti3O12", "space_group": "P1", "property": "magnetic ground state among collinear orders", "method": {"name": "r²SCAN+U (U = 2.5 eV on Fe and 1.4 eV on Ti)", "program": "dft", "known_error": "On oxides and halides with a U in our tests, it told rightly whether a magnet has a net moment or is an antiferromagnet in 158 of 184, missed measured ordered moments by 0.3 μB on average, and gave an order to 10 of 11 that really have none. Its competing phases and elements may have used one too. Put on one zero, their energies agreed within 0.13 meV per atom in nine of ten, but about one magnetic run in fifty ended in another state."}, "notes": ["The moments are spins alone, and a site's is that within a sphere whose radius is about 0.4 of its atom's shortest bond.", "A label such as Fe1 counts that element's sites, in the structure's order.", "In our tests on oxides, the gap in r²SCAN with a U missed measured ones by 0.5 eV on average, and was about as often too wide as too narrow."], "caution": "Some of these results are doubtful; see the notes after them.", "structure": {"cell": {"a": 5.121, "b": 5.524, "c": 7.417, "alpha": 95.29, "beta": 90.18, "gamma": 89.54}, "sites": [["Fe", "1a", 0, 0, 0], ["Fe", "1a", 0.0013, 0.4244, 0.7967], ["Fe", "1a", 0.4942, 0.9341, 0.793], ["Fe", "1a", 0.5083, 0.9346, 0.2874], ["Fe", "1a", 1.0075, 0.428, 0.2918], ["Ti", "1a", 0.0013, 1, 0.4963], ["Ti", "1a", 0.4987, 0.5107, 0.0043], ["Ti", "1a", 0.5003, 0.5025, 0.5018], ["O", "1a", 0.1258, 0.0639, 0.2487], ["O", "1a", 0.1806, 0.3655, 0.5583], ["O", "1a", 0.1874, 0.7097, 0.906], ["O", "1a", 0.3008, 0.239, 0.914], ["O", "1a", 0.3324, 0.8609, 0.5444], ["O", "1a", 0.3805, 0.552, 0.2417], ["O", "1a", 0.6492, 0.5511, 0.7371], ["O", "1a", 0.6566, 0.8599, 0.0412], ["O", "1a", 0.6926, 0.2327, 0.4205], ["O", "1a", 0.8181, 0.7237, 0.4173], ["O", "1a", 0.8234, 0.365, 0.0385], ["O", "1a", 0.8761, 0.0647, 0.7359]], "relaxed_in": "r²SCAN+U (U = 2.5 eV on Fe and 1.4 eV on Ti)", "starting_structure": "a calculated one from the Materials Project"}, "values": {"magnetic_order": "ferrimagnetic", "kind_of_order_is_decided_in_this_method": true, "net_moment_μB_per_formula_unit": 4.0, "magnetisation_T": 0.22, "site_moments_μB": {"Fe1": 3.89, "Fe2": -3.92, "Fe3": 3.42, "Fe4": -3.36, "Fe5": 3.42, "Ti1": 0.06, "Ti2": 0.04, "Ti3": -0.04, "O1": 0.12, "O2": -0.05, "O3": 0.03, "O7": -0.07, "O8": 0.1}, "list_of_orders": [{"order": "the ground state's order (spins opposed in all of the Fe1–Fe2 pairs at 2.88 Å, none of the Fe1–Fe5 pairs at 3.05 Å, all of the Fe1–Fe4 pairs at 3.35 Å, all of the Fe3–Fe4 pairs at 3.76 Å and all of the Fe2–Fe3 pairs at 3.82 Å)", "energy_meV_per_magnetic_atom": -57}, {"order": "spins opposed in none of the Fe1–Fe2 pairs at 2.88 Å, all of the Fe1–Fe5 pairs at 3.05 Å, all of the Fe1–Fe4 pairs at 3.35 Å, all of the Fe3–Fe4 pairs at 3.76 Å and all of the Fe2–Fe3 pairs at 3.82 Å", "energy_meV_per_magnetic_atom": -53}, {"order": "spins opposed in all of the Fe1–Fe2 pairs at 2.88 Å, none of the Fe1–Fe5 pairs at 3.05 Å, all of the Fe1–Fe4 pairs at 3.35 Å, none of the Fe3–Fe4 pairs at 3.76 Å and all of the Fe2–Fe3 pairs at 3.82 Å", "energy_meV_per_magnetic_atom": -51}, {"order": "parallel spins", "energy_meV_per_magnetic_atom": 0}]}, "ground_state": {"method": "r²SCAN+U", "program": "dft", "energy_above_hull_meV_per_atom": 28}, "notes_on_the_results": {"notes": ["By their coarse meshes of k-points, the list's energies can be several meV off.", "Spins are opposed in all of the Fe1–Fe2 pairs at 2.90 Å and in none of the Fe1–Fe3 pairs at 2.97 Å.", "This is the lowest state found from 45 collinear starts. The list's distances and energies, per Fe, are from rougher runs with fewer k-points, on the structure relaxed from parallel spins. With the two compared states relaxed and with the full k-points, this state lies 61 meV per Fe below parallel spins. The list leaves out further states, from −49 up.", "The electrons with a U may settle in several states, and this is the lowest that a search found in this cell."]}}